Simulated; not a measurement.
{"formula": "La2AgZn3Al4", "space_group": "P-4m2", "property": "relaxed structure and formation energy", "method": {"name": "r²SCAN", "program": "dft", "known_error": "On alloys and other crystals with few anions or none in our tests, it missed measured formation enthalpies by 0.05 eV per atom and volumes by 1.5% on average. Its competing phases and elements may have used any of our builds. Put on one zero, their energies agreed within 0.13 meV per atom in nine of ten, but about one magnetic run in fifty ended in another state."}, "notes": ["A learned potential took the relaxation's first steps, and DFT finished it. No distortion of lower symmetry was looked for, except any that an order of spins or orbitals brings, so the crystal may be unstable against one.", "The hull is built from a list of measured and predicted phases of these elements, in the same method. Most of those were relaxed by a learned potential and then loosely by DFT, which in a few left the potential's cell as it was.", "In our tests the cohesive energies of 22 transition metals missed by 0.4 eV per atom on average, and a compound carries its elements' errors in proportion.", "The states at the Fermi level are averaged over about 0.1 eV.", "A label such as Zn1 counts that element's sites, in the structure's order.", "The formation energy is relative to double hcp La, fcc Ag, hcp Zn and fcc Al.", "Our list of phases has no other structure of this formula, so none was compared."], "values": {"formation_energy_eV_per_atom": -0.458, "energy_above_hull_meV_per_atom": 23, "cohesive_energy_eV_per_atom": 3.41, "band_gap_eV": 0.0, "states_at_fermi_level_per_eV_per_atom": 0.34, "unenhanced_sommerfeld_coefficient_mJ_per_K2_per_mol_of_atoms": 0.81, "density_g_per_cm3": 5.65, "volume_Å3_per_atom": 20.25, "magnetic_order": "none", "dimensions_of_bonding": 3, "is_polar": false, "nearest_neighbours_Å": {"Zn–Al": 2.52, "Ag–Al": 2.59, "La–Zn": 3.3}, "neighbours": {"La": "6 Zn (4 at 3.30 and 2 at 3.47 Å), 8 Al (4 at 3.33 and 4 at 3.44 Å) and 2 Ag at 3.47 Å", "Ag": "4 Al at 2.59 Å, 4 Zn at 3.07 Å and 4 La at 3.47 Å [distorted cuboctahedron]", "Zn1": "4 Al at 2.59 Å, 4 Ag at 3.07 Å and 4 La at 3.47 Å [distorted cuboctahedron]", "Zn2": "5 Al (1 at 2.52 and 4 at 2.61 Å) and 4 La at 3.30 Å", "Al1 and Al2": "4 Zn at 2.61 Å, 4 Al at 3.07 Å and 4 La at 3.44 Å [distorted cuboctahedron]", "Al3": "3 Zn (1 at 2.52 and 2 at 2.59 Å), 2 Ag at 2.59 Å and 4 La at 3.33 Å"}, "lowest_mixture_of_other_formulas": [{"formula": "LaZn2Al2", "space_group": "I4/mmm", "share_of_atoms": 0.75, "formation_energy_eV_per_atom": -0.507, "structure_is_from": "the Materials Project"}, {"formula": "La2Ag5Al5", "space_group": "Pmmm", "share_of_atoms": 0.2, "formation_energy_eV_per_atom": -0.394, "structure_is_from": "Alexandria"}, {"formula": "LaAgAl", "space_group": "Imm2", "share_of_atoms": 0.05, "formation_energy_eV_per_atom": -0.439, "structure_is_by_analogy": true}], "energy_above_that_mixture_meV_per_atom": 23}, "structure": {"cell": {"a": 4.337, "c": 10.768}, "sites": [["La", "2g", 0, 0.5, 0.2521], ["Ag", "1a", 0, 0, 0], ["Zn", "1b", 0.5, 0.5, 0], ["Zn", "2g", 0, 0.5, 0.6344], ["Al", "1c", 0.5, 0.5, 0.5], ["Al", "1d", 0, 0, 0.5], ["Al", "2g", 0, 0.5, 0.8687]], "relaxed_in": "r²SCAN", "before_relaxation": {"source": "a calculated one from the Alexandria database", "space_group": "P-4m2", "cell": {"a": 4.354, "c": 10.833}, "sites": [["La", "2g", 0, 0.5, 0.253], ["Ag", "1a", 0, 0, 0], ["Zn", "1b", 0.5, 0.5, 0], ["Zn", "2g", 0, 0.5, 0.6345], ["Al", "1c", 0.5, 0.5, 0.5], ["Al", "1d", 0, 0, 0.5], ["Al", "2g", 0, 0.5, 0.8673]]}}, "notes_on_the_results": {"notes": ["No lower state came from starting with parallel or opposed spins."]}, "run_times": {"relaxation_and_ground_state": ["The learned potential PET-MAD, first guess at the structure, which DFT may not use (10 atoms): 11 s on 4 vCPUs (AMD EPYC).", "r²SCAN single point, 8 runs (10 atoms): from 9 s (192 k-points, light settings) to 51 s (192 k-points, spin-polarised, light settings) on 4 vCPUs (AMD EPYC), summing to 3.0 min.", "r²SCAN single point, 4 runs (20 atoms, spin-polarised, light settings): from 15 s (98 k-points) to 26 s (96 k-points) on 16 vCPUs (AMD EPYC), summing to 76 s.", "r²SCAN relaxation, 2 runs (10 atoms): 8 s (196 k-points, 6 steps) and 16 s (432 k-points, 5 steps) on 16 vCPUs (AMD EPYC).", "r²SCAN single point with band energies (10 atoms, 256 k-points, bands at 121 k-points): 13 s on 16 vCPUs (AMD EPYC).", "Together these used 43 vCPU-minutes."]}}